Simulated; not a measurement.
{"formula": "InF2", "space_group": "C2/m", "property": "phonon spectrum", "method": {"name": "harmonic phonons by finite displacements in r²SCAN", "program": "The DFT code for the forces and phonopy 4.13 for the interpolation, with our own scripts for the force constants and sums", "known_error": "In our tests of r²SCAN on insulators without moments, the highest optical frequency at Γ, without any longitudinal shift, was typically 1.3% from the measured one (91 crystals) and the entropy at 298 K 1.2% (62), with nine in ten within about 6 and 4%, but one soft polar mode was 30% too low."}, "notes": ["The force constants are from frozen waves at 14 distinct wavevectors, on a superlattice that is at least 14 Å across.", "The LO–TO splitting is from Born charges and ε∞ found by perturbation theory with r²SCAN.", "The optical frequencies at Γ are without the shift of the longitudinal modes.", "The sums over the modes are given whether or not the crystal survives to each temperature, and leave out anharmonicity and thermal expansion.", "An instability between the calculated wavevectors could be missed, as could a weak one to a uniform strain.", "The Debye temperature is that of a Debye spectrum with the same mean frequency, and can lie far from the usual one, which rests on the sound waves.", "The dispersion's lines are in the reciprocal axes of the conventional cell, and run from Γ up to the wave that doubles the primitive cell. A point with * is interpolated, which is least sure for the lowest branches, and can make a real mode imaginary. At ζ = 0 the longitudinal modes have their shift for that direction.", "Wavevectors q are in the reciprocal axes of the conventional cell.", "The remaining notes are on the crystal's structure and ground state.", "The gap of a halide in r²SCAN is typically 25 to 35% too narrow, by our tests."], "structure": {"cell": {"a": 9.671, "b": 3.683, "c": 6.024, "beta": 124.11}, "sites": [["In", "4i", 0.1673, 0, 0.1858], ["F", "4i", 0.215, 0, 0.8313], ["F", "4i", 0.3701, 0, 0.5849]], "relaxed_in": "r²SCAN", "starting_structure": "a calculated one from the Alexandria database"}, "values": {"has_imaginary_modes": false, "highest_frequency_cm-1": 491, "optical_frequencies_at_gamma_cm-1": [84, 117, 132, 136, 176, 231, 240, 260, 272, 282, 295, 347, 384, 393, 407], "highest_longitudinal_frequency_at_gamma_cm-1": 490, "frequencies_at_zone_boundary_cm-1": {"q = (1, 0, 1/2)": [24, 46, 80, 100, 110, 134, 149, 190, 217, 247, 252, 292, 300, 336, 390, 391, 392, 408], "q = (0, 0, 1/2)": [25, 56, 79, 89, 128, 138, 150, 209, 211, 251, 252, 258, 288, 297, 350, 393, 403, 491], "q = (1, 0, 0)": [37, 41, 94, 97, 111, 135, 153, 165, 209, 237, 257, 291, 292, 313, 341, 391, 406, 479], "q = (1/2, 1/2, 1/2)": [45, 54, 83, 138, 139, 141, 154, 167, 179, 206, 267, 270, 304, 314, 354, 380, 405, 450], "q = (1/2, 1/2, 0)": [54, 60, 81, 118, 137, 152, 163, 188, 203, 208, 252, 280, 282, 294, 370, 372, 403, 455]}, "dispersion_cm-1": {"(ζ, 0, 0)": {"ζ = 0": [0, 0, 0, 84, 118, 132, 136, 176, 231, 260, 265, 272, 292, 295, 347, 393, 407, 470], "ζ = 1/4*": [17, 18, 33, 85, 114, 136, 136, 177, 227, 259, 260, 278, 295, 295, 346, 392, 406, 472], "ζ = 1/2": [30, 32, 63, 88, 111, 135, 141, 177, 219, 250, 258, 285, 294, 301, 344, 392, 406, 475], "ζ = 3/4*": [36, 39, 87, 92, 111, 135, 147, 172, 212, 241, 257, 289, 293, 309, 342, 391, 406, 478], "ζ = 1": [37, 41, 94, 97, 111, 135, 153, 165, 209, 237, 257, 291, 292, 313, 341, 391, 406, 479]}, "(0, ζ, 0)": {"ζ = 0": [0, 0, 0, 84, 117, 132, 176, 213, 231, 240, 260, 272, 282, 347, 384, 393, 407, 419], "ζ = 1/4*": [33, 55, 78, 117, 123, 131, 172, 195, 201, 243, 252, 265, 301, 317, 364, 395, 406, 432], "ζ = 1/2": [64, 66, 78, 113, 138, 151, 162, 187, 193, 217, 252, 282, 285, 286, 361, 379, 411, 452], "ζ = 3/4*": [42, 78, 104, 110, 121, 140, 154, 158, 222, 232, 234, 278, 287, 306, 357, 372, 408, 472], "ζ = 1": [37, 41, 94, 97, 111, 135, 153, 165, 209, 237, 257, 291, 292, 313, 341, 391, 406, 479]}, "(0, 0, ζ)": {"ζ = 0": [0, 0, 0, 84, 132, 136, 175, 176, 231, 240, 260, 272, 285, 295, 347, 393, 407, 490], "ζ = 1/8*": [12, 18, 29, 83, 131, 135, 161, 190, 228, 243, 258, 270, 286, 296, 347, 393, 407, 490], "ζ = 1/4*": [21, 37, 56, 81, 130, 134, 153, 200, 222, 248, 254, 265, 287, 297, 347, 394, 405, 490], "ζ = 3/8*": [25, 51, 78, 80, 130, 137, 150, 206, 214, 252, 253, 259, 288, 297, 349, 393, 404, 490], "ζ = 1/2": [25, 56, 79, 89, 128, 138, 150, 209, 211, 251, 252, 258, 288, 297, 350, 393, 403, 491]}}, "density_of_states": {"bin_width_cm-1": 25, "percent_of_modes": [0, 6, 6, 6, 6, 9, 7, 6, 6, 5, 8, 7, 5, 1, 6, 5, 5, 1, 3, 1]}, "mean_frequency_cm-1": 226, "mean_frequency_by_element_cm-1": {"In": 138, "F": 270}, "debye_temperature_of_the_mean_frequency_K": 433, "widest_gap_cm-1": 0, "zero_point_energy_meV_per_atom": 42.0, "vibrational_free_energy_meV_per_atom": {"50 K": 41, "100 K": 38, "200 K": 22, "298 K": -4, "600 K": -123, "1000 K": -340}, "vibrational_entropy_J_per_K_mol_atoms": {"50 K": 3.5, "100 K": 9.6, "200 K": 20.8, "298 K": 29.2, "600 K": 45.5, "1000 K": 58.0}, "isochoric_heat_capacity_J_per_K_mol_atoms": {"50 K": 5.7, "100 K": 12.4, "200 K": 19.6, "298 K": 22.2, "600 K": 24.2, "1000 K": 24.7}, "isochoric_specific_heat_at_298_K_J_per_g_K": 0.435, "mean_on_site_force_constant_N_per_m": {"In": 191, "F": 95}, "rms_displacement_along_one_axis_at_298_K_Å": {"In": 0.119, "F": 0.128}, "rms_displacement_along_one_axis_at_0_K_Å": {"In": 0.042, "F": 0.066}, "rms_displacement_by_axis_at_298_K_Å": {"In": {"a": 0.135, "b": 0.104, "c": 0.136}, "F": {"a": 0.131, "b": 0.127, "c": 0.121}}}, "ground_state": {"method": "r²SCAN", "program": "dft", "energy_above_hull_meV_per_atom": 0, "magnetic_order": "none"}, "notes_on_the_results": {"notes": ["The zone's boundary is listed only where a wave doubles the cell. The softest mode there has 82% of its kinetic energy on In and 18% on F.", "The spectrum has no gap wider than 6 cm⁻¹."]}, "run_times": {"this_property": ["r²SCAN single point, 49 runs: from 10 s (6 atoms, 256 k-points) to 31 s (12 atoms, 128 k-points) on 4 vCPUs, summing to 20 min.", "r²SCAN single point, 58 runs (24 atoms, 64 k-points): 10 to 28 s each on 16 vCPUs, summing to 13 min.", "r²SCAN DFPT permittivity and Born charges with their ground state (6 atoms, 192 k-points, further k-points of its own for the field's response): 18 s on 16 vCPUs (AMD EPYC).", "phonopy, phonon spectrum and thermal properties from given force constants (6 atoms): 4 s on 4 vCPUs (AMD EPYC).", "phonopy, phonon density of states from given force constants (6 atoms): 3 s on 4 vCPUs (AMD EPYC).", "phonopy, phonon dispersion from given force constants (6 atoms): 2 s on 4 vCPUs (AMD EPYC).", "Together these used 4.9 vCPU-hours."]}}